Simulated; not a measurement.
{"formula": "WF5", "space_group": "C2/c", "property": "band gap and magnetic moments under pressure", "method": {"name": "r²SCAN+U+rVV10 (U = 3 eV on W), from cells of slightly less and more volume with the shape and atoms relaxed, at 0 K", "program": "dft", "known_error": "In our tests of r²SCAN on nine mostly stiff crystals without moments, the gap's dE/d ln V was on average 1.0 eV from the measured one and its dE/dP 7 meV per GPa, though a soft crystal's error per GPa can be many times that, and those tests say nothing of a magnet's slopes."}, "notes": ["Its molecules, chains or layers are only weakly bound to one another, so the modulus, and any slope per GPa, is rough.", "The slopes leave out spin–orbit coupling, which can change them.", "The remaining notes are on the crystal's structure and ground state.", "The magnetic orders were compared without spin–orbit coupling, which is strong on W, and can change which is lowest.", "r²SCAN+U+rVV10 can choose the wrong magnetic order, or give one to a crystal that really has none.", "A U can give moments to a compound with one d electron that really has none, as it does the metal SrVO₃, and VO₂, whose ions really pair."], "caution": "Some of these results are doubtful; see the notes after them.", "structure": {"cell": {"a": 5.239, "b": 9.047, "c": 7.238, "beta": 107.24}, "sites": [["W", "4c", 0.25, 0.25, 0], ["F", "4e", 0, 0.6734, 0.25], ["F", "8f", 0.0372, 0.1548, 0.4503], ["F", "8f", 0.178, 0.4076, 0.1415]], "relaxed_in": "r²SCAN+U+rVV10 (U = 3 eV on W)", "starting_structure": "a calculated one from the Materials Project"}, "values": {"gap_slope_with_pressure_meV_per_GPa": -7.6, "gap_slope_with_log_volume_eV": 0.16, "least_direct_gap_slope_with_log_volume_eV": 0.34, "log_moment_slope_with_log_volume": 0.01, "hydrostatic_bulk_modulus_GPa": 21.6}, "ground_state": {"method": "r²SCAN+U+rVV10", "program": "dft", "energy_above_hull_meV_per_atom": 66, "band_gap_eV": 1.74, "band_gap_with_spin_orbit_eV": 1.74, "magnetic_order": "ferromagnetic", "kind_of_order_is_decided_in_this_method": false}, "notes_on_the_results": {"notes": ["With 2% less and more volume (steps of 0.02 in ln V), and the shape and atoms relaxed, in the same magnetic order, the pressure changes by +0.48 and −0.39 GPa, which is a bulk modulus of 21.6 GPa. Each 1% of volume changes a by 0.45%, b by 0.40% and c by 0.24%, and the angles too.", "The r²SCAN+U+rVV10 gap changes by −3 meV when squeezed and by +3 meV when stretched, so dE/d ln V is 0.16 eV and dE/dP is −7.6 meV per GPa.", "The least direct gap changes by −8 meV when squeezed and by +6 meV when stretched, so its dE/d ln V is 0.34 eV and its dE/dP is −15.8 meV per GPa.", "The integral of the spin density's size, which is 0.18 μB per atom, changes by −0.03% when squeezed and by +0.02% when stretched, so d ln m/d ln V is 0.01. The net moment doesn't change.", "A slope of under 1 eV in the volume is within the method's error, so even its sign is unsure.", "The remaining notes are on the crystal's structure and ground state.", "The crystal's relaxation began in space group P2_1/c with 24 atoms in the primitive cell, and ended within 0.03 Å of the higher symmetry of space group C2/c.", "Another structure of this formula, one built by analogy with a form of MoF₅, in space group C2/m, lies 62 meV per atom below the crystal.", "The magnetic order is undecided, since the lowest states are too close to rank with confidence.", "The gap in r²SCAN+U+rVV10 may be too narrow, but a U on Mo or W can also open a gap in a crystal that is really a metal."]}, "run_times": {"this_property": ["r²SCAN+U+rVV10 relaxation in a fixed cell, 7 runs (24 atoms, 120 k-points, spin-polarised): from 24 s (1 step) to 83 s (7 steps) on 16 vCPUs (AMD EPYC), summing to 6.5 min.", "r²SCAN+U+rVV10 single point, 2 runs (12 atoms, 245 k-points, spin-polarised): 9 to 13 s each on 16 vCPUs (AMD EPYC).", "r²SCAN+U+rVV10 single point with band energies, 3 runs (12 atoms, 245 k-points, bands at 80 k-points, spin-polarised): 13 to 17 s each on 16 vCPUs (AMD EPYC), summing to 44 s.", "Together these used 2.0 vCPU-hours."]}}